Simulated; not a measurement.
{"material": "amorphous Al₆₃Si₃₇ oxynitride with 29% N", "family": "silicate, aluminate and oxynitride glasses", "design": {"Al": 63, "Mg": 0, "Sr": 0, "La": 0, "Y": 0, "Sc": 0, "Ta": 0, "Ti": 0, "nitrogen": 29}, "nominal_atomic_percent": {"Al": 25.49, "Si": 14.97, "O": 42.27, "N": 17.27}, "method": "A learned potential (a NEP fitted to r²SCAN) cooled 16 melts of about 400 atoms from 3657 K at 7 K/ps in LAMMPS. Anions were kept from pairing in the melts, and any percentage of N in the name is of the anions. The densities and neighbours are the potential's, at 300 K, over the 16 that stayed amorphous. The mean coordination counts the anions around a cation, which lie within 2.4 Å of Al and 2.1 Å of Si, or 0.1 Å more for nitrogen. The neighbours are counted in the same way. The rest are means over small cells, which the potential quenched faster. r²SCAN in the DFT code relaxed the atoms without spin, in a cell whose volume the potential had set, and HSE06 was run on the result. A gap lies between a cell's highest filled and lowest empty levels at Γ, so tail and defect states count. The formation energy is from the elements' crystals and O₂ and N₂ molecules, with no correction. The quench is many orders of magnitude faster than any real melt's, and the glass has no hydrogen or pores, so a deposited film may be denser or lighter. This composition may crystallise, unmix or lose nitrogen when it is really melted.", "check_against_measurements": {"summary": "This method's density was compared with 56 measurements on bulk silicate, aluminate and oxynitride glasses, of which 23 were new after the potential's last refit. It was 4% low on average and 11% low at worst, in the only glass with Ta, and a change between two glasses was off by 3.7% (root mean square). Only one glass had Ti, and every one with nitrogen also had Mg, Sr, Sc, Y or La. The number density is the same quantity over the known mean mass, so it has the same errors. No deposited film was compared, and nor was any gap, formation energy or coordination number.", "properties": {"density": {"bar": "met", "least_change_taken_as_resolved": "8%"}, "number density": {"bar": "met", "least_change_taken_as_resolved": "8%"}}}, "density_g_per_cm3": {"mean": 2.853, "standard_error": 0.007}, "atoms_per_nm3": {"mean": 84.796, "standard_error": 0.213}, "mean_coordination": {"mean": 4.206, "standard_error": 0.005}, "formation_energy_ev_per_atom": {"mean": -2.438, "standard_error": 0.009}, "r2scan_gap_ev": {"mean": 3.442, "standard_error": 0.089}, "hse06_gap_ev": {"mean": 4.365, "standard_error": 0.093}, "each_glass_density_g_per_cm3": [2.872, 2.883, 2.871, 2.85, 2.852, 2.859, 2.834, 2.795, 2.914, 2.839, 2.867, 2.8, 2.852, 2.847, 2.85, 2.867], "neighbours": {"Al": {"O": {"number": 3.161, "distance_angstrom": 1.834}, "N": {"number": 1.163, "distance_angstrom": 1.9}}, "Si": {"O": {"number": 2.185, "distance_angstrom": 1.656}, "N": {"number": 1.819, "distance_angstrom": 1.725}}}, "small_cells": {"asked": 6, "relaxed": 6, "with_hse06": 6, "whose_relaxation_ended_early": 0, "with_crystalline_order": 0}, "run_times": ["a learned potential's quench at 7 K/ps in LAMMPS, 4 melts to a run, 4 runs (398 to 403 atoms): 4,226 to 6,659 s each on 4 vCPUs (AMD EPYC).", "a learned potential's quench of 6 small cells in LAMMPS (79 atoms): 363 s on 4 vCPUs (AMD EPYC).", "r²SCAN relaxation, 6 runs (77 to 79 atoms): 10 to 27 s each on 16 vCPUs (AMD EPYC, Intel Xeon).", "r²SCAN single point, 6 runs (77 to 79 atoms): 7 to 9 s each on 16 vCPUs (AMD EPYC, Intel Xeon).", "HSE06 single point, 6 runs (77 to 79 atoms): 11 to 22 s each on 16 vCPUs (AMD EPYC, Intel Xeon)."]}